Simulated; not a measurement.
{"formula": "Lu2CdS4", "space_group": "Fd-3m", "property": "elastic stiffness", "method": {"name": "r²SCAN, from the stresses under strains of about 1% with the atoms relaxed, at 0 K", "program": "dft", "known_error": "In our tests of r²SCAN on semiconductors and insulators without moments, the bulk modulus was typically 6% from the measured one (167 crystals), and the shear modulus 4%, mostly too high (57)."}, "notes": ["The constants are the independent ones, in Voigt's notation.", "The first three moduli are a polycrystal's, as Hill's means of Reuss's and Voigt's bounds, and they give the sound speeds and the Debye temperature. The hydrostatic bulk modulus is a single crystal's, in the limit of zero pressure. The minimum conductivity is Cahill's estimate of what vibrations alone would carry in the same solid fully disordered, at high temperature, and isn't the crystal's.", "An elastically stable crystal can still have unstable vibrations.", "The remaining notes are on the crystal's structure and ground state.", "The gap in r²SCAN is typically 20 to 30% too narrow, by our tests."], "caution": "The crystal's structure or ground state is in some doubt; see the notes after the results.", "values": {"bulk_modulus_GPa": 71.6, "shear_modulus_GPa": 26.2, "young_modulus_GPa": 70.0, "poisson_ratio": 0.34, "elastically_stable": true, "elastic_constants_GPa": {"C11": 94.7, "C12": 60.0, "C44": 34.5}, "density_g_per_cm3": 5.8, "hydrostatic_bulk_modulus_GPa": 71.6, "bulk_modulus_bounds_GPa": [71.6, 71.6], "shear_modulus_bounds_GPa": [24.7, 27.6], "universal_anisotropy_index": 0.59, "bulk_over_shear_modulus": 2.73, "young_moduli_along_x_y_z_GPa": [48.2, 48.2, 48.2], "linear_compressibilities_along_x_y_z_per_TPa": [4.66, 4.66, 4.66], "longitudinal_sound_speed_km_per_s": 4.29, "transverse_sound_speed_km_per_s": 2.12, "mean_sound_speed_km_per_s": 2.38, "debye_temperature_K": 246, "minimum_lattice_thermal_conductivity_W_per_m_K": 0.57}, "measured": ["Measured: density 5.85 g/cm³ (spinel).", "Measured: density 5.91 g/cm³ (spinel, X-ray density)."], "structure": {"origin_choice": 2, "cell": {"a": 11.061}, "sites": [["Lu", "16c", 0, 0, 0], ["Cd", "8b", 0.375, 0.375, 0.375], ["S", "32e", 0.2418, 0.2418, 0.2418]], "relaxed_in": "r²SCAN", "starting_structure": "a measured one from the Crystallography Open Database"}, "ground_state": {"method": "r²SCAN", "program": "dft", "energy_above_hull_meV_per_atom": 0, "magnetic_order": "none"}, "notes_on_the_results": {"notes": ["The remaining notes are on the crystal's structure and ground state.", "Learned potentials relaxed some other structures of this formula and put them higher, and DFT didn't calculate them, so one may still be lower."]}, "run_times": {"this_property": ["r²SCAN relaxation in a fixed cell for the elastic constants, 2 runs (14 atoms, 4×4×4 k-mesh, 3 steps): 10 to 13 s each on 16 vCPUs (AMD EPYC).", "r²SCAN relaxation in a fixed cell for the elastic constants (14 atoms, 4×4×4 k-mesh, 1 step): 20 s on 4 vCPUs (AMD EPYC).", "Together these used 7.5 vCPU-minutes."]}}